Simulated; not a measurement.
{"formula": "CuCdGaS3", "space_group": "Cm", "property": "refractive index and optical absorption", "method": {"name": "r²SCAN by independent particles, moved to HSE06's gap, without excitons, local fields, phonons or spin–orbit coupling", "program": "dft", "known_error": "In our tests on 54 crystals with direct gaps over 1.2 eV, it missed the refractive index measured below the gap by 3% on average, while Abbe numbers were about a quarter too high, and absorption near the edge was often only half the measured."}, "notes": ["The onsets share the error of HSE06's gap. In our tests on 80 compounds of Cu or Ag, HSE06 missed the measured gap by 0.35 eV on average, and was usually too narrow.", "The remaining notes are on the crystal's structure and ground state.", "r²SCAN puts Cu's and Ag's filled d levels too high, so such a compound's gap is typically 0.6 to 1.1 eV too narrow, and can close."], "caution": "Some of these results are doubtful; see the notes after them.", "values": {"refractive_index_at_long_wavelengths": 2.52, "electronic_permittivity": 6.35, "refractive_index_at_589_nm": 2.72, "refractive_index_at_589_nm_by_polarisation": {"along b": 2.58, "along a": 2.74, "perpendicular to the ab plane": 2.83}, "birefringence_at_long_wavelengths": 0.068, "birefringence_at_589_nm": 0.252, "abbe_number": null, "onset_of_direct_absorption_at_1_per_μm_eV": 1.53, "onset_above_band_gap_eV": 0.12, "onset_of_direct_absorption_at_10_per_μm_eV": 2.92, "direct_absorption_at_589_nm_per_μm": 4.5, "efficiency_of_an_ideal_solar_cell_0.5_μm_thick_by_direct_absorption_percent": 28.0}, "structure": {"cell": {"a": 12.858, "b": 3.847, "c": 5.548, "beta": 115.39}, "sites": [["Cu", "2a", 0, 0, 0], ["Cd", "2a", 0.3311, 0, 0.3161], ["Ga", "2a", 0.6576, 0, 0.6316], ["S", "2a", 0.1493, 0, 0.8694], ["S", "2a", 0.5071, 0, 0.2275], ["S", "2a", 0.8304, 0, 0.6117]], "relaxed_in": "r²SCAN", "starting_structure": "a calculated one, made by putting other elements into a structure from the Materials Project or the Crystallography Open Database and relaxing it with the learned potential PET-OMat"}, "ground_state": {"method": "r²SCAN", "program": "dft", "energy_above_hull_meV_per_atom": 28, "magnetic_order": "none"}, "notes_on_the_results": {"notes": ["Every transition is moved up by 0.85 eV, which makes the least direct gap 1.42 eV, as in HSE06. That is also its band gap.", "The transition across r²SCAN's least direct gap, at Γ, is weak: its Kane energy 2|p|²/m is 0.86 eV, as a mean over polarisations. The first transition at that point whose mean Kane energy is 1 eV or more lies 0.33 eV higher.", "Some polarisation reaches 1 per μm at 1.43 eV, and at 1.83 eV all of them do, a spread of 0.40 eV.", "Up to 8 eV, the mean ε₂, smoothed, has a peak of 9.4 at 7.0 eV.", "Light of 589 nm lies above the direct gap, so the index there is the real part of a complex one, which we haven't tested and which can change fast with the wavelength. The mean index doesn't rise from 656 nm to 486, where it is 2.75 and 2.71, so it has no Abbe number.", "Sunlight (AM1.5G) offers 32.2 mA/cm² above the band gap of 1.42 eV, of which a film 500 nm thick on a mirror, with no reflection at its front, absorbs 27.3. With only the radiative loss of a perfect absorber with that gap, a film's efficiency would be 28.0%. That is as uncertain as the absorption near the edge.", "The shift exceeds the gap that it corrects, so the strength of the absorption near the edge is uncertain."]}, "run_times": {"this_property": ["HSE06 single point with band energies (6 atoms, 135 k-points, bands at 1 k-point): 80 s on 16 vCPUs (Intel Xeon).", "r²SCAN single point with independent-particle optics, 2 runs (6 atoms, 243 k-points): 35 s (1 k-point for the optics, 10 empty bands) and 13 min (25 empty bands) on 4 vCPUs (Intel Xeon).", "Together these used 75 vCPU-minutes."]}}